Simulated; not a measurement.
{"formula": "Sr3(PO4)2", "space_group": "R-3m", "property": "the elastic constants, and the bulk, shear and Young's moduli", "method": {"name": "small strains, starting from the crystal as relaxed in revTPSS", "program": "VASP 6.6.1", "run_in": "revTPSS", "as_run": ["VASP strained the relaxed crystal, in revTPSS."], "in_general": "The cell is strained slightly along each independent direction, its atoms are relaxed, and the elastic constants are read from the stresses, in the ground state's own method and magnetic order. The moduli are Hill's means for a dense polycrystal at 0 K. They say how a perfect crystal gives at first, and nothing of when it yields or breaks. Our DFT code, VASP or ABINIT gives the forces and stresses, and our own scripts fit the constants to them. Outside our DFT code they also relax the atoms, and they correct VASP's stress for its cutoff."}, "notes": ["VASP strained the relaxed crystal, in revTPSS."], "values": {"bulk_modulus_in_GPa": 91, "shear_modulus_in_GPa": 48, "Young's_modulus_in_GPa": 123}, "structure": {"cell": {"a": 5.393, "c": 19.865}, "sites": [["Sr", "3a", 0, 0, 0], ["Sr", "6c", 0, 0, 0.2068], ["P", "6c", 0, 0, 0.4069], ["O", "6c", 0, 0, 0.3294], ["O", "18h", 0.1568, 0.8432, 0.5665]], "relaxed_in": "revTPSS", "starting_structure": "a measured one from the Crystallography Open Database"}, "notes_on_the_results": {"notes": ["Elastic constants in GPa (atoms relaxed under strains of about 1%, x along a and y in the plane of a and b): C₁₁ = 152, C₁₂ = 59.9, C₁₃ = 50.8, C₃₃ = 192, C₄₄ = 46.2, C₁₄ = −9.7.", "A polycrystal, by Hill's mean: bulk modulus 90.7 GPa, shear modulus 48.4 GPa, Young's modulus 123 GPa, Poisson's ratio 0.27."]}, "run_times": {"this_calculation": ["The learned potential PET-OMat, finite-difference Hessian to precondition DFT's relaxation, 5 runs (13 atoms): 8 to 10 s each on 4 vCPUs (AMD EPYC), summing to 47 s.", "VASP, revTPSS relaxation in a fixed cell for the elastic constants, 5 runs (13 atoms, 128 k-points): from 95 s (2 steps) to 9.0 min (4 steps) on 16 vCPUs, summing to 27 min.", "Together these used 7.4 vCPU-hours."]}}